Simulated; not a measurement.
{"material": "CrB on β-Ga₂O₃(100)", "family": "contacts to zinc oxide and gallium oxide", "design": {"semiconductor": "beta-Ga2O3", "face": "(100)", "contact": "CrB"}, "name": "CrB on β-Ga₂O₃(100)", "semiconductor": "beta-Ga2O3", "semiconductor_face": "(100)", "contact": "CrB", "contact_structure": "relaxed from COD 9008948", "contact_space_group": "Cmcm", "spin": "none, so any magnetic order is left out", "terminating_element": null, "segregated_element": null, "method": "Periodic cells of alternating semiconductor and contact, each with two interfaces and its own orientation of the contact, which takes the strain. The learned potential PET-MAD chose each cell's endings and arrangement. The DFT code then relaxed all but the semiconductor's middle in r²SCAN (PAW, 480 eV). A barrier joins r²SCAN's Fermi level to the bulk's HSE06 band edges through the electrostatic potential in that middle. It and the interface energy are means of the cell's two interfaces. The interface energy is against the bulk semiconductor and the strained contact, whose strain energy is the learned potential's, at the chemical potentials given, which are in the middle of any range that is left free, and against the pure element for any added atoms. That with no reservoir has each cell at the potentials that favour it least, of those that the two crystals allow. A relaxation has settled once its forces are under 0.12 eV/Å and the next step promises under 0.03 eV, or once they are under 0.35 eV/Å and two steps have gained under 0.03 eV.", "check_against_measurements": {"summary": "This method failed its comparison with measurements on such contacts. Against published electron barriers of 28 contacts on ZnO and β-Ga₂O₃, it was 0.57 eV off (root mean square), and 0.28 eV too low on average. The difference between two contacts was 0.75 eV off, which is worse than the 0.25 eV of predicting none, as it makes barriers vary with the metal far more than measured ones do. Compounds and interface energies are unchecked. That comparison came before the search was made to favour stoichiometric faces, and a rerun of most of its cases was still worse than predicting none. The calculated gaps of ZnO and β-Ga₂O₃ are only 2.50 and 4.19 eV, against a measured 3.35 (as quoted in Allen's thesis, University of Canterbury, 2008) and 4.88 (as quoted by Mock et al., Physical Review B 96, 245205, 2017), so hole barriers are probably too low. So these values are this method's, and aren't known to be a real contact's.", "properties": {}}, "notes": ["every interface is clean and at 0 K; the search lets the outer 3 to 4 Å of each crystal mix, which for a reactive metal can take up most or all of the contact, as that may be only 11 Å thick", "the search is short and can miss the lowest arrangement, and the barriers have no image lowering or band bending", "the k-mesh is shifted to leave out the zone's centre, so states at a band's very edge aren't sampled; a negative barrier means that the Fermi level lies in the band, and its size is rough", "in choosing the cells, any more or less O than a stoichiometric face has was priced at whichever end of the semiconductor's range of chemical potentials favours it least"], "caution": "Some of these results are doubtful; see the notes after them.", "electron_barrier_eV": 0.12, "hole_barrier_eV": 4.06, "hse06_band_gap_eV": 4.19, "interface_energy_J_per_m2": 2.08, "interface_energy_with_no_reservoir_J_per_m2": 2.08, "values_are": "means over the cells", "cells_without_a_result": 0, "barrier_standard_error_eV": 0.19, "barrier_standard_error_is": "from the 0.27 eV by which such a contact's cells usually scatter", "chemical_potentials_against_the_elements_eV": {"Ga": -2.61, "O": -1.74, "Cr": -0.54, "B": -0.54}, "cells": [{"contact_face": "(010)", "contact_strains_percent": [4.6, 0.1], "area_angstrom2": 35.3, "formula": "B32Cr32Ga32O48", "electron_barrier_eV": 0.12, "hole_barrier_eV": 4.06, "interface_energy_J_per_m2": 2.03, "k_mesh": [6, 4, 1], "largest_force_eV_per_angstrom": 0.033, "relaxation_settled": true, "thickest_mixed_layer_angstrom": 0.0, "contact_atoms": 64, "contact_atoms_over_3.6_angstrom_from_the_semiconductors": 48, "structure_from_the_learned_potential": {"lattice_angstrom": [[0.0, 5.808, 0.0], [-6.077, 0.0, 0.0], [3.036, 2.895, 39.533]], "species": ["Cr", "Cr", "Cr", "Cr", "B", "B", "B", "B", "B", "B", "B", "B", "Cr", "Cr", "Cr", "Cr", "O", "O", "O", "O", "Ga", "Ga", "Ga", "Ga", "O", "O", "O", "O", "Ga", "Ga", "Ga", "Ga", "O", "O", "O", "O", "O", "O", "O", "O", "Ga", "Ga", "Ga", "Ga", "O", "O", "O", "O", "Ga", "Ga", "Ga", "Ga", "O", "O", "O", "O", "O", "O", "O", "O", "Ga", "Ga", "Ga", "Ga", "O", "O", "O", "O", "Ga", "Ga", "Ga", "Ga", "O", "O", "O", "O", "O", "O", "O", "O", "Ga", "Ga", "Ga", "Ga", "O", "O", "O", "O", "Ga", "Ga", "Ga", "Ga", "O", "O", "O", "O", "Cr", "Cr", "Cr", "Cr", "B", "B", "B", "B", "B", "B", "B", "B", "Cr", "Cr", "Cr", "Cr", "Cr", "Cr", "Cr", "Cr", "B", "B", "B", "B", "B", "B", "B", "B", "Cr", "Cr", "Cr", "Cr", "Cr", "Cr", "Cr", "Cr", "B", "B", "B", "B", "B", "B", "B", "B", "Cr", "Cr", "Cr", "Cr"], "cartesian_positions_angstrom": [[-4.552, 0.017, -15.106], [-1.514, 0.017, -15.106], [-4.552, 2.922, -15.088], [-1.514, 2.922, -15.088], [-3.035, 1.466, -14.49], [-6.073, 1.466, -14.49], [-3.035, 4.376, -14.488], [-6.073, 4.376, -14.488], [-3.035, 2.921, -13.41], [-6.073, 2.921, -13.41], [-6.073, 0.017, -13.41], [-3.035, 0.017, -13.41], [-4.553, 1.459, -12.987], [-1.515, 1.459, -12.987], [-4.553, 4.382, -12.983], [-1.515, 4.382, -12.983], [-1.518, 1.607, -10.969], [-4.556, 1.607, -10.969], [-4.556, 4.235, -10.957], [-1.517, 4.235, -10.957], [-6.076, 2.919, -10.903], [-3.038, 2.919, -10.903], [-1.516, 0.019, -9.994], [-4.554, 0.019, -9.994], [-6.074, 0.05, -9.002], [-3.036, 0.05, -9.002], [0.0, 2.897, -8.969], [-3.038, 2.897, -8.969], [-4.557, 2.915, -7.889], [-1.518, 2.915, -7.889], [-3.037, 5.74, -7.029], [0.001, 5.74, -7.029], [-4.556, 4.53, -7.036], [-1.518, 4.53, -7.036], [-4.556, 1.338, -6.918], [-1.517, 1.337, -6.918], [-3.038, 0.149, -5.077], [0.0, 0.149, -5.077], [-3.038, 2.77, -4.931], [0.0, 2.77, -4.931], [-1.519, 1.561, -4.864], [-4.557, 1.561, -4.864], [-3.038, 4.38, -4.054], [0.0, 4.38, -4.054], [-1.519, 4.423, -3.02], [-4.557, 4.423, -3.02], [-1.519, 1.426, -2.931], [-4.557, 1.426, -2.931], [0.0, 1.469, -1.897], [-3.038, 1.469, -1.897], [-1.519, 4.288, -1.087], [-4.557, 4.288, -1.087], [0.0, 3.079, -1.02], [-3.038, 3.079, -1.02], [0.0, 5.69, -0.913], [-3.038, 5.69, -0.913], [-1.519, 4.504, 0.913], [-4.557, 4.504, 0.913], [-1.519, 1.308, 1.02], [-4.557, 1.308, 1.02], [0.0, 0.099, 1.087], [-3.038, 0.099, 1.087], [-1.519, 2.918, 1.897], [-4.557, 2.918, 1.897], [0.0, 2.961, 2.931], [-3.038, 2.961, 2.931], [0.0, 5.772, 3.02], [-3.038, 5.772, 3.02], [-4.557, 0.006, 4.054], [-1.519, 0.006, 4.054], [0.0, 2.826, 4.864], [-3.038, 2.826, 4.864], [-4.557, 1.616, 4.931], [-1.519, 1.616, 4.931], [-4.557, 4.238, 5.078], [-1.519, 4.238, 5.078], [-3.039, 3.047, 6.918], [-6.076, 3.047, 6.918], [-3.039, 5.662, 7.041], [-6.078, 5.662, 7.04], [-4.559, 4.454, 7.029], [-1.52, 4.453, 7.029], [-3.038, 1.471, 7.891], [-6.076, 1.471, 7.89], [-4.558, 1.487, 8.97], [-1.52, 1.487, 8.97], [-1.519, 4.334, 9.002], [-4.557, 4.333, 9.002], [-6.076, 4.366, 9.995], [-3.038, 4.366, 9.995], [-4.558, 1.466, 10.904], [-1.52, 1.466, 10.904], [-6.075, 0.151, 10.956], [-3.037, 0.151, 10.956], [-0.0, 2.777, 10.97], [-3.039, 2.777, 10.97], [-6.074, 5.81, 12.984], [-3.036, 5.81, 12.984], [-6.074, 2.926, 12.989], [-3.036, 2.926, 12.989], [-1.517, 4.368, 13.412], [-4.555, 4.368, 13.412], [-4.555, 1.463, 13.412], [-1.517, 1.463, 13.412], [-4.557, 5.816, 14.487], [-1.519, 5.816, 14.487], [-1.519, 2.918, 14.49], [-4.557, 2.918, 14.49], [-6.076, 1.462, 15.09], [-3.037, 1.462, 15.09], [-6.075, 4.367, 15.109], [-3.037, 4.367, 15.109], [-1.516, 2.916, 16.737], [-4.554, 2.916, 16.737], [-1.516, 5.818, 16.736], [-4.554, 5.818, 16.736], [0.001, 1.462, 17.328], [-3.038, 1.462, 17.328], [0.001, 4.366, 17.335], [-3.038, 4.366, 17.335], [0.001, 2.913, 18.353], [-3.037, 2.913, 18.353], [0.001, 5.819, 18.353], [-3.037, 5.819, 18.353], [-4.556, 1.462, 18.946], [-1.518, 1.462, 18.946], [-4.556, 4.366, 18.946], [-1.518, 4.366, 18.946], [-6.073, 2.913, 20.589], [-3.035, 2.913, 20.589], [-6.073, 5.818, 20.589], [-3.035, 5.818, 20.589], [-4.556, 1.46, 21.179], [-1.518, 1.46, 21.179], [-4.556, 4.366, 21.179], [-1.518, 4.366, 21.179], [-4.556, 2.913, 22.197], [-1.518, 2.913, 22.197], [-4.556, 5.817, 22.203], [-1.518, 5.817, 22.203], [-3.037, 1.462, 22.798], [0.002, 1.462, 22.798], [-3.037, 4.364, 22.798], [0.002, 4.364, 22.798]]}, "structure_relaxed_in_r2scan": {"lattice_angstrom": [[0.0, 5.808, 0.0], [-6.077, 0.0, 0.0], [3.039, 2.894, 39.509]], "species": ["Cr", "Cr", "Cr", "Cr", "B", "B", "B", "B", "B", "B", "B", "B", "Cr", "Cr", "Cr", "Cr", "O", "O", "O", "O", "Ga", "Ga", "Ga", "Ga", "O", "O", "O", "O", "Ga", "Ga", "Ga", "Ga", "O", "O", "O", "O", "O", "O", "O", "O", "Ga", "Ga", "Ga", "Ga", "O", "O", "O", "O", "Ga", "Ga", "Ga", "Ga", "O", "O", "O", "O", "O", "O", "O", "O", "Ga", "Ga", "Ga", "Ga", "O", "O", "O", "O", "Ga", "Ga", "Ga", "Ga", "O", "O", "O", "O", "O", "O", "O", "O", "Ga", "Ga", "Ga", "Ga", "O", "O", "O", "O", "Ga", "Ga", "Ga", "Ga", "O", "O", "O", "O", "Cr", "Cr", "Cr", "Cr", "B", "B", "B", "B", "B", "B", "B", "B", "Cr", "Cr", "Cr", "Cr", "Cr", "Cr", "Cr", "Cr", "B", "B", "B", "B", "B", "B", "B", "B", "Cr", "Cr", "Cr", "Cr", "Cr", "Cr", "Cr", "Cr", "B", "B", "B", "B", "B", "B", "B", "B", "Cr", "Cr", "Cr", "Cr"], "cartesian_positions_angstrom": [[-4.556, 0.019, -15.092], [-1.518, 0.019, -15.092], [-4.556, 2.924, -15.077], [-1.518, 2.924, -15.077], [-3.037, 1.472, -14.439], [-6.076, 1.472, -14.439], [-3.037, 4.375, -14.437], [-6.076, 4.375, -14.437], [-3.037, 2.924, -13.364], [-6.076, 2.924, -13.364], [-6.076, 0.02, -13.386], [-3.037, 0.02, -13.386], [-4.556, 1.458, -12.972], [-1.518, 1.458, -12.972], [-4.556, 4.39, -12.969], [-1.518, 4.39, -12.969], [-1.519, 1.612, -10.903], [-4.557, 1.613, -10.903], [-4.557, 4.236, -10.89], [-1.519, 4.236, -10.89], [-6.076, 2.923, -10.918], [-3.038, 2.923, -10.918], [-1.519, 0.024, -9.959], [-4.557, 0.024, -9.959], [-6.076, 0.048, -8.947], [-3.038, 0.048, -8.947], [0.0, 2.904, -8.926], [-3.038, 2.904, -8.926], [-4.557, 2.921, -7.886], [-1.519, 2.921, -7.886], [-3.038, 5.733, -7.018], [0.0, 5.733, -7.018], [-4.557, 4.522, -6.969], [-1.519, 4.522, -6.969], [-4.557, 1.34, -6.873], [-1.519, 1.34, -6.873], [-3.038, 0.16, -5.032], [0.0, 0.16, -5.032], [-3.038, 2.77, -4.931], [0.0, 2.77, -4.931], [-1.519, 1.561, -4.864], [-4.557, 1.561, -4.864], [-3.038, 4.38, -4.054], [0.0, 4.38, -4.054], [-1.519, 4.423, -3.02], [-4.557, 4.423, -3.02], [-1.519, 1.426, -2.931], [-4.557, 1.426, -2.931], [0.0, 1.469, -1.897], [-3.038, 1.469, -1.897], [-1.519, 4.288, -1.087], [-4.557, 4.288, -1.087], [0.0, 3.079, -1.02], [-3.038, 3.079, -1.02], [0.0, 5.69, -0.913], [-3.038, 5.69, -0.913], [-1.519, 4.504, 0.913], [-4.557, 4.504, 0.913], [-1.519, 1.308, 1.02], [-4.557, 1.308, 1.02], [0.0, 0.099, 1.087], [-3.038, 0.099, 1.087], [-1.519, 2.918, 1.897], [-4.557, 2.918, 1.897], [0.0, 2.961, 2.931], [-3.038, 2.961, 2.931], [0.0, 5.772, 3.02], [-3.038, 5.772, 3.02], [-4.557, 0.006, 4.054], [-1.519, 0.006, 4.054], [0.0, 2.826, 4.864], [-3.038, 2.826, 4.864], [-4.557, 1.616, 4.931], [-1.519, 1.616, 4.931], [-4.557, 4.227, 5.033], [-1.519, 4.227, 5.033], [-3.037, 3.048, 6.874], [-6.076, 3.048, 6.874], [-3.037, 5.673, 6.972], [-6.076, 5.673, 6.972], [-4.557, 4.462, 7.02], [-1.518, 4.462, 7.02], [-3.037, 1.466, 7.888], [-6.076, 1.466, 7.888], [-4.556, 1.483, 8.929], [-1.518, 1.484, 8.929], [-1.519, 4.338, 8.949], [-4.557, 4.338, 8.949], [-6.076, 4.363, 9.961], [-3.038, 4.363, 9.961], [-4.557, 1.464, 10.921], [-1.519, 1.464, 10.921], [-6.076, 0.15, 10.893], [-3.038, 0.15, 10.893], [0.0, 2.774, 10.906], [-3.038, 2.774, 10.906], [-6.075, 5.804, 12.972], [-3.037, 5.804, 12.972], [-6.075, 2.928, 12.976], [-3.037, 2.928, 12.976], [-1.518, 4.366, 13.39], [-4.556, 4.366, 13.39], [-4.556, 1.462, 13.368], [-1.518, 1.462, 13.368], [-4.556, 5.819, 14.441], [-1.518, 5.819, 14.441], [-1.518, 2.914, 14.442], [-4.556, 2.914, 14.442], [-6.075, 1.462, 15.081], [-3.037, 1.462, 15.081], [-6.075, 4.367, 15.096], [-3.037, 4.367, 15.096], [-1.518, 2.914, 16.694], [-4.556, 2.914, 16.694], [-1.518, 5.818, 16.694], [-4.556, 5.818, 16.694], [0.001, 1.462, 17.315], [-3.037, 1.462, 17.315], [0.001, 4.366, 17.322], [-3.037, 4.366, 17.322], [0.001, 2.913, 18.332], [-3.037, 2.913, 18.332], [0.001, 5.819, 18.332], [-3.037, 5.819, 18.332], [-4.556, 1.462, 18.919], [-1.518, 1.462, 18.919], [-4.556, 4.366, 18.921], [-1.518, 4.366, 18.921], [-6.075, 2.914, 20.592], [-3.037, 2.914, 20.592], [-6.075, 5.818, 20.594], [-3.037, 5.818, 20.594], [-4.556, 1.461, 21.181], [-1.518, 1.461, 21.181], [-4.556, 4.367, 21.182], [-1.518, 4.367, 21.182], [-4.556, 2.914, 22.192], [-1.518, 2.914, 22.192], [-4.556, 5.818, 22.198], [-1.518, 5.818, 22.198], [-3.037, 1.462, 22.819], [0.001, 1.462, 22.819], [-3.037, 4.366, 22.82], [0.001, 4.366, 22.82]]}}, {"contact_face": "(010)", "contact_strains_percent": [4.7, 0.0], "area_angstrom2": 35.3, "formula": "B32Cr32Ga32O48", "electron_barrier_eV": 0.13, "hole_barrier_eV": 4.06, "interface_energy_J_per_m2": 2.13, "k_mesh": [6, 4, 1], "largest_force_eV_per_angstrom": 0.031, "relaxation_settled": true, "thickest_mixed_layer_angstrom": 0.0, "contact_atoms": 64, "contact_atoms_over_3.6_angstrom_from_the_semiconductors": 48, "structure_from_the_learned_potential": {"lattice_angstrom": [[0.0, 5.808, 0.0], [-6.077, 0.0, 0.0], [3.035, 2.907, 39.563]], "species": ["Cr", "Cr", "Cr", "Cr", "B", "B", "B", "B", "B", "B", "B", "B", "Cr", "Cr", "Cr", "Cr", "O", "O", "Ga", "Ga", "O", "O", "Ga", "Ga", "O", "O", "O", "O", "Ga", "Ga", "Ga", "Ga", "O", "O", "O", "O", "O", "O", "O", "O", "Ga", "Ga", "Ga", "Ga", "O", "O", "O", "O", "Ga", "Ga", "Ga", "Ga", "O", "O", "O", "O", "O", "O", "O", "O", "Ga", "Ga", "Ga", "Ga", "O", "O", "O", "O", "Ga", "Ga", "Ga", "Ga", "O", "O", "O", "O", "O", "O", "O", "O", "Ga", "Ga", "Ga", "Ga", "O", "O", "O", "O", "Ga", "Ga", "O", "O", "Ga", "Ga", "O", "O", "Cr", "Cr", "Cr", "Cr", "B", "B", "B", "B", "B", "B", "B", "B", "Cr", "Cr", "Cr", "Cr", "Cr", "Cr", "Cr", "Cr", "B", "B", "B", "B", "B", "B", "B", "B", "Cr", "Cr", "Cr", "Cr", "Cr", "Cr", "Cr", "Cr", "B", "B", "B", "B", "B", "B", "B", "B", "Cr", "Cr", "Cr", "Cr"], "cartesian_positions_angstrom": [[-3.033, 4.365, -15.11], [0.005, 4.365, -15.11], [-3.033, 1.471, -15.109], [0.005, 1.471, -15.109], [-1.515, 0.012, -14.508], [-4.553, 0.012, -14.508], [-1.514, 2.918, -14.483], [-4.553, 2.918, -14.483], [-6.072, 0.014, -13.425], [-3.034, 0.014, -13.425], [-6.072, 2.919, -13.415], [-3.034, 2.919, -13.415], [-1.513, 1.452, -12.979], [-4.551, 1.452, -12.979], [-1.514, 4.386, -12.975], [-4.552, 4.386, -12.975], [-1.518, 1.606, -10.969], [-4.556, 1.606, -10.969], [-3.038, 2.918, -10.909], [0.0, 2.918, -10.909], [-4.556, 4.234, -10.956], [-1.517, 4.234, -10.956], [-4.554, 0.018, -9.992], [-1.516, 0.018, -9.992], [-6.074, 0.05, -9.001], [-3.035, 0.05, -9.001], [0.0, 2.898, -8.973], [-3.038, 2.898, -8.973], [-1.519, 2.915, -7.892], [-4.557, 2.915, -7.892], [0.0, 5.74, -7.027], [-3.038, 5.74, -7.027], [-1.518, 4.529, -7.038], [-4.556, 4.529, -7.038], [-4.556, 1.339, -6.917], [-1.518, 1.339, -6.917], [-3.038, 0.15, -5.076], [0.001, 0.15, -5.076], [-3.038, 2.77, -4.931], [0.0, 2.77, -4.931], [-1.519, 1.561, -4.864], [-4.557, 1.561, -4.864], [-3.038, 4.38, -4.054], [0.0, 4.38, -4.054], [-1.519, 4.423, -3.02], [-4.557, 4.423, -3.02], [-1.519, 1.426, -2.931], [-4.557, 1.426, -2.931], [0.0, 1.469, -1.897], [-3.038, 1.469, -1.897], [-1.519, 4.288, -1.087], [-4.557, 4.288, -1.087], [0.0, 3.079, -1.02], [-3.038, 3.079, -1.02], [0.0, 5.69, -0.913], [-3.038, 5.69, -0.913], [-1.519, 4.504, 0.913], [-4.557, 4.504, 0.913], [-1.519, 1.308, 1.02], [-4.557, 1.308, 1.02], [0.0, 0.099, 1.087], [-3.038, 0.099, 1.087], [-1.519, 2.918, 1.897], [-4.557, 2.918, 1.897], [0.0, 2.961, 2.931], [-3.038, 2.961, 2.931], [0.0, 5.772, 3.02], [-3.038, 5.772, 3.02], [-4.557, 0.006, 4.054], [-1.519, 0.006, 4.054], [0.0, 2.826, 4.864], [-3.038, 2.826, 4.864], [-4.557, 1.616, 4.931], [-1.519, 1.616, 4.931], [-4.557, 4.237, 5.078], [-1.519, 4.237, 5.078], [-3.037, 3.048, 6.918], [0.0, 3.048, 6.918], [0.0, 5.665, 7.041], [-3.039, 5.665, 7.041], [-1.52, 4.456, 7.028], [-4.558, 4.455, 7.028], [-3.037, 1.473, 7.893], [0.001, 1.473, 7.893], [-4.557, 1.488, 8.972], [-1.519, 1.489, 8.972], [-1.519, 4.332, 9.001], [-4.557, 4.333, 9.001], [-3.038, 4.367, 9.993], [0.001, 4.367, 9.993], [-3.037, 0.152, 10.953], [0.001, 0.152, 10.953], [-4.558, 1.467, 10.91], [-1.52, 1.467, 10.91], [-3.039, 2.778, 10.968], [-0.0, 2.778, 10.968], [0.0, 5.807, 12.974], [-3.038, 5.807, 12.974], [-3.038, 2.933, 12.979], [0.0, 2.933, 12.979], [-4.557, 1.465, 13.415], [-1.518, 1.465, 13.415], [-1.518, 4.37, 13.424], [-4.557, 4.37, 13.424], [-3.039, 1.466, 14.481], [-0.0, 1.466, 14.481], [-0.001, 4.371, 14.508], [-3.039, 4.371, 14.508], [-4.557, 5.828, 15.108], [-1.519, 5.828, 15.108], [-4.557, 2.915, 15.109], [-1.519, 2.915, 15.109], [0.001, 1.466, 16.728], [0.001, 4.371, 16.733], [-3.037, 1.466, 16.728], [-3.037, 4.371, 16.733], [-1.519, 5.822, 17.345], [-1.519, 2.918, 17.346], [-4.557, 5.822, 17.345], [-4.557, 2.918, 17.346], [-0.0, 5.823, 18.355], [-0.0, 2.918, 18.355], [-3.038, 5.823, 18.355], [-3.038, 2.918, 18.355], [-1.518, 4.371, 18.971], [-1.518, 1.467, 18.97], [-4.557, 4.371, 18.971], [-4.556, 1.467, 18.97], [0.001, 5.823, 20.592], [0.001, 2.919, 20.591], [-3.037, 5.823, 20.592], [-3.037, 2.919, 20.591], [-1.518, 4.372, 21.206], [-1.518, 1.466, 21.206], [-4.557, 4.372, 21.206], [-4.557, 1.466, 21.206], [0.0, 4.372, 22.215], [0.0, 1.468, 22.215], [-3.038, 4.372, 22.215], [-3.038, 1.468, 22.215], [-1.517, 2.92, 22.829], [-1.517, 5.824, 22.834], [-4.556, 2.92, 22.829], [-4.556, 5.824, 22.834]]}, "structure_relaxed_in_r2scan": {"lattice_angstrom": [[0.0, 5.808, 0.0], [-6.077, 0.0, 0.0], [3.037, 2.899, 39.537]], "species": ["Cr", "Cr", "Cr", "Cr", "B", "B", "B", "B", "B", "B", "B", "B", "Cr", "Cr", "Cr", "Cr", "O", "O", "Ga", "Ga", "O", "O", "Ga", "Ga", "O", "O", "O", "O", "Ga", "Ga", "Ga", "Ga", "O", "O", "O", "O", "O", "O", "O", "O", "Ga", "Ga", "Ga", "Ga", "O", "O", "O", "O", "Ga", "Ga", "Ga", "Ga", "O", "O", "O", "O", "O", "O", "O", "O", "Ga", "Ga", "Ga", "Ga", "O", "O", "O", "O", "Ga", "Ga", "Ga", "Ga", "O", "O", "O", "O", "O", "O", "O", "O", "Ga", "Ga", "Ga", "Ga", "O", "O", "O", "O", "Ga", "Ga", "O", "O", "Ga", "Ga", "O", "O", "Cr", "Cr", "Cr", "Cr", "B", "B", "B", "B", "B", "B", "B", "B", "Cr", "Cr", "Cr", "Cr", "Cr", "Cr", "Cr", "Cr", "B", "B", "B", "B", "B", "B", "B", "B", "Cr", "Cr", "Cr", "Cr", "Cr", "Cr", "Cr", "Cr", "B", "B", "B", "B", "B", "B", "B", "B", "Cr", "Cr", "Cr", "Cr"], "cartesian_positions_angstrom": [[-3.037, 4.37, -15.097], [0.001, 4.37, -15.097], [-3.037, 1.473, -15.098], [0.001, 1.473, -15.098], [-1.518, 0.018, -14.453], [-4.556, 0.018, -14.453], [-1.518, 2.922, -14.431], [-4.556, 2.922, -14.431], [-6.075, 0.018, -13.417], [-3.037, 0.018, -13.417], [-6.075, 2.922, -13.381], [-3.037, 2.922, -13.381], [-1.518, 1.459, -12.971], [-4.556, 1.459, -12.971], [-1.518, 4.385, -12.968], [-4.556, 4.385, -12.968], [-1.519, 1.611, -10.903], [-4.557, 1.611, -10.903], [-3.038, 2.922, -10.924], [0.0, 2.922, -10.924], [-4.557, 4.236, -10.89], [-1.518, 4.236, -10.89], [-4.557, 0.022, -9.956], [-1.519, 0.022, -9.956], [-6.076, 0.047, -8.946], [-3.038, 0.047, -8.946], [0.0, 2.904, -8.929], [-3.038, 2.904, -8.929], [-1.519, 2.92, -7.888], [-4.557, 2.92, -7.888], [0.0, 5.732, -7.017], [-3.038, 5.732, -7.017], [-1.519, 4.522, -6.971], [-4.557, 4.522, -6.971], [-4.557, 1.339, -6.874], [-1.519, 1.339, -6.874], [-3.038, 0.16, -5.032], [0.0, 0.16, -5.032], [-3.038, 2.77, -4.931], [0.0, 2.77, -4.931], [-1.519, 1.561, -4.864], [-4.557, 1.561, -4.864], [-3.038, 4.38, -4.054], [0.0, 4.38, -4.054], [-1.519, 4.423, -3.02], [-4.557, 4.423, -3.02], [-1.519, 1.426, -2.931], [-4.557, 1.426, -2.931], [0.0, 1.469, -1.897], [-3.038, 1.469, -1.897], [-1.519, 4.288, -1.087], [-4.557, 4.288, -1.087], [0.0, 3.079, -1.02], [-3.038, 3.079, -1.02], [0.0, 5.69, -0.913], [-3.038, 5.69, -0.913], [-1.519, 4.504, 0.913], [-4.557, 4.504, 0.913], [-1.519, 1.308, 1.02], [-4.557, 1.308, 1.02], [0.0, 0.099, 1.087], [-3.038, 0.099, 1.087], [-1.519, 2.918, 1.897], [-4.557, 2.918, 1.897], [0.0, 2.961, 2.931], [-3.038, 2.961, 2.931], [0.0, 5.772, 3.02], [-3.038, 5.772, 3.02], [-4.557, 0.006, 4.054], [-1.519, 0.006, 4.054], [0.0, 2.826, 4.864], [-3.038, 2.826, 4.864], [-4.557, 1.616, 4.931], [-1.519, 1.616, 4.931], [-4.557, 4.227, 5.033], [-1.519, 4.227, 5.033], [-3.038, 3.047, 6.874], [0.001, 3.046, 6.874], [0.0, 5.674, 6.97], [-3.038, 5.674, 6.97], [-1.519, 4.462, 7.019], [-4.557, 4.462, 7.019], [-3.038, 1.466, 7.889], [0.0, 1.466, 7.889], [-4.557, 1.485, 8.931], [-1.519, 1.484, 8.931], [-1.519, 4.338, 8.948], [-4.557, 4.338, 8.948], [-3.038, 4.364, 9.959], [0.0, 4.364, 9.959], [-3.038, 0.15, 10.894], [0.0, 0.15, 10.894], [-4.557, 1.465, 10.926], [-1.519, 1.465, 10.926], [-3.038, 2.776, 10.906], [-0.0, 2.776, 10.906], [0.0, 5.81, 12.971], [-3.038, 5.81, 12.971], [-3.038, 2.928, 12.974], [0.0, 2.928, 12.974], [-4.557, 1.465, 13.384], [-1.519, 1.465, 13.384], [-1.519, 4.369, 13.42], [-4.557, 4.369, 13.42], [-3.038, 1.465, 14.434], [-0.0, 1.465, 14.434], [-0.0, 4.369, 14.456], [-3.038, 4.369, 14.456], [-4.557, 5.824, 15.101], [-1.519, 5.824, 15.101], [-4.557, 2.914, 15.102], [-1.519, 2.914, 15.102], [-0.0, 1.465, 16.694], [0.0, 4.369, 16.699], [-3.038, 1.465, 16.694], [-3.038, 4.369, 16.699], [-1.519, 5.822, 17.339], [-1.519, 2.917, 17.339], [-4.557, 5.822, 17.339], [-4.557, 2.917, 17.339], [0.0, 5.822, 18.329], [0.0, 2.917, 18.329], [-3.038, 5.822, 18.329], [-3.038, 2.917, 18.329], [-1.519, 4.37, 18.952], [-1.519, 1.465, 18.953], [-4.557, 4.37, 18.952], [-4.557, 1.465, 18.953], [0.0, 5.822, 20.588], [0.0, 2.917, 20.589], [-3.038, 5.822, 20.588], [-3.038, 2.917, 20.589], [-1.519, 4.37, 21.212], [-1.519, 1.465, 21.212], [-4.557, 4.37, 21.212], [-4.557, 1.465, 21.212], [0.0, 4.37, 22.202], [0.0, 1.465, 22.202], [-3.038, 4.37, 22.202], [-3.038, 1.465, 22.202], [-1.519, 2.917, 22.841], [-1.519, 5.821, 22.846], [-4.557, 2.917, 22.841], [-4.557, 5.821, 22.846]]}}], "notes_on_the_results": {"notes": ["at electron barriers under 0.31 eV the Fermi level is inside r²SCAN's own conduction band, whose electrons may hold the barrier up", "the valence edge is the highest level on the k-mesh, without spin–orbit coupling, so the gap and the hole barrier may be a little over this method's converged values"]}, "run_times": ["structure search with the learned potential PET-MAD, 6 runs (142 to 204 atoms): 366 to 1,036 s each on 16 vCPUs (AMD EPYC).", "r²SCAN relaxation, 2 runs (144 atoms): 99 to 163 s each on 16 vCPUs (AMD EPYC, Intel Xeon).", "r²SCAN single point (144 atoms): 359 s on 16 vCPUs (AMD EPYC).", "r²SCAN single point (144 atoms): 198 s on 16 vCPUs (Intel Xeon)."]}